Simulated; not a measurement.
{"formula": "Ba2Pt6ZnB", "space_group": "R-3m", "property": "optical response and colour of a metal", "method": {"name": "r²SCAN", "program": "dft", "known_error": "In our tests on 21 metals, its reflectance near 633 nm missed the measured one by 4 percentage points in the median, but by 19 to 28 in copper, TiN and AuAl₂, and in an earlier test by 38 in VN."}, "notes": ["The spectrum is that of independent particles, without local fields or spin–orbit coupling. The free electrons' damping isn't calculated, but taken as 0.1 eV. The transitions between bands are smeared by 0.1 eV, and their lifetimes, which would smooth peaks and dips, are left out.", "A reflectance is a flat surface's at normal incidence, and the colour is that of its mirror reflection in daylight. They and ε are means over polarisations. The film is free-standing and has that mean ε, and the sunlight is AM1.5G. The sphere is far smaller than the wavelength, and a value for a range is a mean over photon energy.", "The lowest plasmon is taken as the first energy at which ε₁ rises through zero with an ε₂ under 2, or under 5 if that zero is sharp. The strongest peak of energy loss can lie far higher. Over 8 eV ε₁ often grazes zero, so the plasmon can be many eV wide, and another zero could have counted. Its energy hasn't been tested against measurement."], "values": {"unscreened_plasma_energy_of_free_electrons_eV": 3.34, "least_unscreened_plasma_energy_over_polarisations_eV": 2.06, "polarisation_of_plasmon_and_onset": "across c", "lowest_plasmon_eV": 11.67, "interband_onset_eV": null, "reflectance_percent": {"450 nm": 50, "550 nm": 51, "633 nm": 53, "650 nm": 52}, "permittivity_at_633_nm": {"ε1": 2.5, "ε2": 19}, "interband_ε2": {"0.5 eV": 28, "0.75 eV": 20, "1 eV": 24, "1.25 eV": 27, "1.5 eV": 26, "2 eV": 19, "3 eV": 13, "5 eV": 5.8}, "colour_CIELAB": {"L*": 77, "a*": 1, "b*": 2, "C*": 2}, "sunlight_absorbed_by_an_opaque_piece_percent": 47, "daylight_through_a_10_nm_film_percent": 26, "width_of_hyperbolic_range_eV": 0.0, "absorption_of_a_small_sphere_in_water_um2_per_um3": {"400 to 700 nm": 16, "700 to 1350 nm": 4.5}, "mean_interband_ε2_from_800_to_2500_nm": 24}, "structure": {"cell": {"a": 5.957, "c": 19.011}, "sites": [["Ba", "6c", 0, 0, 0.2866], ["Pt", "18h", 0.1519, 0.8481, 0.1112], ["Zn", "3a", 0, 0, 0], ["B", "3b", 0, 0, 0.5]], "relaxed_in": "r²SCAN", "starting_structure": "a calculated one from the Alexandria database"}, "ground_state": {"method": "r²SCAN", "program": "dft", "energy_above_hull_meV_per_atom": 70, "magnetic_order": "none"}, "notes_on_the_results": {"notes": ["The free electrons' plasma energy is 3.34 eV (3.8 across c and 2.1 along c). The plasmon is given for light polarised across c, where the crystal conducts best. That polarisation's ε₁ first rises through zero at 0.71 eV, but with an ε₂ of 30 that is too damped to count as a plasmon. The lowest zero that is sharp, or has little loss, is the plasmon at 11.67 eV.", "Up to 8 eV, the mean ε₂ of the transitions between bands has a local peak of 27 at 1.3 eV. For light polarised across c, the ε₂ of the transitions between bands is already over 1 at 0.3 eV, the lowest energy that is looked at, so no onset is given. A clear window, in which it stays under 1 just above the plasmon, is looked for only where the plasmon lies under 5 eV.", "At 633 nm, by axis, ε is −2.3 + 20i across c and 12 + 17i along c. Depending on the polarisation, it reflects 56% across c and 46% along c, a contrast of 10 points.", "The absorption of a small sphere of it in water has no strong, clear peak between 0.5 and 5 eV, but rises to 75 μm² per μm³ by 5 eV. The sphere's plasmon needs ε₁ near −3.5 and a small ε₂.", "From 1.43 eV to 2.75 eV, ε₁ is negative for one polarisation and positive for another, and that is the widest of several such stretches. But to count as hyperbolic it has to be larger in size than ε₂ in both, and no such range is 0.05 eV wide. Within that stretch it comes nearest at 2.12 eV, where ε is −3.2 + 17i across c and 11 + 18i along c."]}, "run_times": {"this_property": ["r²SCAN single point with independent-particle optics (10 atoms, 432 k-points, 170 bands, k·p interpolation between the k-points): 3.3 min on 4 vCPUs (Intel Xeon)."]}}